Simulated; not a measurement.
{"title": "Selective deposition: MoCl₅ [molybdenum pentachloride] on a layer of the inhibitor aniline on amorphous Al₂O₃ with 7.2 F per nm²", "layer": {"each_molecule_binds_by": "aniline → aniline*", "molecules_in_the_full_cell": 1, "molecules_per_nm2": 0.9, "note": "The layer is taken as given here, whether or not it would form and last at a process's temperature."}, "notation": "A star marks what is bound to the surface, and an inhibitor's group is written as its formula in square brackets.", "series": [{"series": "Selective deposition: MoCl₅ [molybdenum pentachloride] on a layer of aniline on each surface", "what_changes": "the surface"}, {"series": "Selective deposition: each precursor on a layer of aniline on amorphous Al₂O₃ with 7.2 F per nm²", "what_changes": "the precursor"}, {"series": "Selective deposition: MoCl₅ [molybdenum pentachloride] on a layer of each inhibitor on amorphous Al₂O₃ with 7.2 F per nm²", "what_changes": "the inhibitor"}], "method": {"slab": "The slab was cut from a glass that the learned potential PET-MAD-S 1.6 quenched from the melt, and that r²SCAN+rVV10 relaxed to zero stress. Its lower part is held, and carries three split water molecules. That potential placed the water, and annealed the slab, and r²SCAN+rVV10 then chose among several forms. The top's F atoms took the places of the hydroxyls from four split water molecules. Learned potentials proposed the layer's packing. For this record DFT relaxed all but the 52 held atoms of the slab's 117 (Al₃₆C₆H₁₃NO₅₃F₈), in a periodic cell of 10.36 by 10.70 Å at 90° (1.11 nm²) that is 30 Å high.", "dft": "Plane-wave PAW DFT, with a cutoff of 570 eV (around which the plane waves fade out), the Γ point alone, Gaussian smearing of 0.01 eV and a dipole correction. Each gas is one molecule in a box, at the same cutoff. Structures were converged on r²SCAN+rVV10's own forces, to 0.05 eV/Å, or at worst 0.1, unless a doubt says otherwise, by our optimiser, in which a learned potential only chooses the next point. Each energy is then a single point with a search for lower electronic states, magnetic ones included. The values in HSE06-D3(BJ), optB88-vdW and rev-vdW-DF2 are such single points on r²SCAN+rVV10's structures, and not those methods' own minima or saddles.", "search": "The structures were proposed by the potential PET-MAD (PET-MAD-S 1.6, learned from r²SCAN without spin), with D3(BJ) added. For binding, the whole precursor was dropped on the layer from up to 32 starts, and the lowest were briefly annealed with the layer. A reaction's own start counts as bound too, unless the potential's way in to it has a hump that would hinder it. A lower start behind such a hump is noted, or listed as a reaction if it binds by over 1.8 eV. Each search's energies count from the lowest, in DFT, of a few forms of the layer alone, among them any lower one that it had itself made. These reactions were searched, unless a note says otherwise: the sort that is fastest on the clean face and up to two others, at the roomiest places that the layer leaves, and the likeliest of a few sorts of attack on the inhibitor. For each, the precursor was lowered into the layer from up to 32 starts, held with its bonds half made, and annealed. The lowest structures were climbed to saddles, or scanned along those bonds. Where the top was low, the precursor was also drawn back out by stages, to look for a higher point on its way in. DFT then converged the best path's top and its products, but didn't follow the path between them. A saddle has a negative curvature in DFT along the reacting bonds, and may have soft unstable motions besides. Where none was reached, the top is a structure that springs held, without the springs' energy, which can lie above or below the true saddle. Where the way in has a top too, the values are for the one whose free energy at 500 K is estimated to be higher, and each rate takes whichever is higher by its own method and temperature. A second learned potential also annealed some of the best structures, and its structure is used where DFT found that clearly lower. A lower pose or path, or another reaction altogether, may exist.", "states": "All of these are r²SCAN+rVV10's, unless a key names another method. An atom's number is its place in the cell, and a bonded neighbour is any atom within about 1.3 times the sum of the covalent radii, which at a saddle can be a mere contact. Energies count from the surface before the step, with any arriving gas far away. Atoms' moments are Hirshfeld's. A slab's gap and edges are those of the whole thin slab at its k-points, surface states and underside included, so they aren't the material's own. The dipole is the whole cell's, and is positive where its positive end is on top. The room above a site is the mean distance to the inhibitors' nearest heavy atom from points 1.5, 3 and 4.5 Å above it, each counted up to 6 Å. Positions are those of the precursor and the atoms that hold it, with the vacuum along +z.", "rates": "Rates are by transition-state theory, from each named method's energies on r²SCAN+rVV10's structures, with a value for each temperature. The spread is the range of the methods' logarithms. rev-vdW-DF2 and optB88-vdW are close kin, so their agreement shows little. Gases are ideal, with their translation, rigid rotation, symmetry number and spin. Vibrations from the clean face are r²SCAN+rVV10's harmonic ones for the same sort of state without the inhibitor, so they leave out any entropy that crowding takes. Estimated vibrations come from a rule of ours, which turns a gas's rigid motions into soft vibrations and is fitted to calculated ones, so their prefactors are only typical ones. On 919 calculated states, most of them outside that fit, it misses the free energy's thermal part by 12% on average (about 13-fold in a rate at 280 °C), and by far more with bulky ligands, so it's shifted to match a like calculated state where there is one. Every site is taken to cover 0.2 nm², to match the calculated one, to ignore its neighbours and to trap each molecule that strikes it while it's empty. Desorption follows from that by detailed balance. “At once” marks a constant over kT/h, about 10¹³ s⁻¹, where this theory fails and no spread is given. A reaction's rate is how fast an unreacted site is converted for good, if that were its only reaction. A product can fall back until its by-product leaves, or until a further step uses it up, which is assumed to take a second. Only the time that a site spends unreacted is counted, so a rate can exceed that step's. The rate includes the wait for a molecule, so it can't exceed the collisions, and methods that all reach that limit may still differ on the barrier. Tunnelling, other conformers and a weakly bound molecule's free gliding are left out, so the spread isn't the whole error. These are single steps on an ideal face, and not rates of growth."}, "known_errors": ["This method's transition states missed our check against measurements: r²SCAN+rVV10 put 18 of 19, mostly of small molecules on silicon and metals, lower against the gas than experiments do, and was off by 0.38 eV on average (76% of their mean size, or 3.7 decades in a rate at 250 °C), and rev-vdW-DF2 by 0.30 eV (59%). A second check judged r²SCAN+rVV10's mean errors by pass marks that we fixed beforehand. Its measurements are mostly of small molecules, and its desorptions mostly of weakly bound ones, near 200 K. The 55 free-energy barriers to desorption from metals were 22% off, mostly too high, which passes, but is no better than guessing one value for all (rev-vdW-DF2 was 30% off, mostly too low, and misses). Without Au and Ag r²SCAN+rVV10's error is 32%, which would miss. The 31 on bare oxides and graphite were 18% off, which passes (rev-vdW-DF2 was 29% off, and misses). The 20 prefactors of desorption were 1.5 decades off, mostly too high, which only just passes, but is no better than guessing one value for all. The 16 free-energy barriers to a first reaction on metals were 26% off, mostly too low, which misses (rev-vdW-DF2 was 26% off, mostly too low, and misses). The 14 free-energy barriers to a layer's decomposition on metals were 51% off, mostly too high, which misses, and is no better than guessing one value for all (rev-vdW-DF2 was 50% off, and misses). The worst was four times too high, in a perfect layer that left its fragments no free site, and 3 more layers gave no value. The 10 chances that a precursor reacts at a collision were 4.2 decades off, too high in 8, which misses, and is no better than guessing one value for all (rev-vdW-DF2 was 4.0 decades off, too high in 8, and misses). About half of those references are our estimates from the dose that saturates a face, whereas the calculation is for its best site. The 12 chances that H₂ or CH₄ reacts at a collision with a metal were 1.6 decades off, too high in 12, which passes (rev-vdW-DF2 was 1.0 decades off, too high in 10, and passes). The 43 full layers' densities were 27% off, which misses. On metals the outcome was right for 42 of 43 molecules that react on heating, and 18 of 27 that leave whole, which misses. Another 5 of its slowest cases hadn't ended. No rate was checked for a precursor of Mo, Ru or Hf, on a native oxide, or for any precursor on a layer.", "The layer is one packing in a small periodic cell, on an ideal slab, and a missing molecule repeats in every cell. A real layer has a range of gaps, and boundaries and dirt, and can spread aside to make room. A co-reactant can also change it, as by hydrolysing a silane's remaining ligands. So these numbers don't say whether a real film grows. No barrier in a layer has been checked against a measurement.", "Forty cases on layers were searched again, from another seed and with twice the effort. In r²SCAN+rVV10, 76 bound states moved by 0.06 eV on average (5% of the binding), and three were lower by 0.2 to 0.9 eV. 126 reactions' tops moved by 0.15 eV (13% of their mean distance from the gas's level): 12 were lower by 0.2 to 1.3 eV, and 14 higher by 0.2 to 1.0. So the fastest rate at 250 °C moved over a hundredfold on 17 of 75 faces. Both searches share their potentials and their rules for sites, and can miss the same path.", "Outside the rates, energies are electronic ones, extrapolated to no smearing, with no zero-point, thermal or entropy terms and no spin–orbit coupling. They hold for this slab and coverage, and the slab's size wasn't varied for this case.", "These are calculated steps on ideal slabs, and no forecast of whether or where a film grows, even where the methods agree. A rule that we built on such steps called 22 of 50 published cases of selective deposition rightly (44%), where always saying “no selectivity” gets 25.", "The fluorinated Al₂O₃ slab isn't in its lowest form. The values here count from the slab as it was prepared, unless they say otherwise."], "doubts": ["This is one patch of 1.1 nm² of one glass, whose sites differ from each other and from other patches'."], "on_the_full_layer": {"the_layer_alone": {"room_above_the_roomiest_site_Å": 5.1, "gap_eV": {"r²SCAN+rVV10": 3.75, "HSE06-D3(BJ)": 4.36}, "band_edges_from_the_vacuum_eV": {"r²SCAN+rVV10": {"highest_filled": -6.9, "lowest_empty": -3.14}, "HSE06-D3(BJ)": {"highest_filled": -7.35, "lowest_empty": -2.98}}, "dipole_e_Å": -0.91}, "binding": {"value": {"quantity": "adsorption energy of the whole precursor, which is negative where it binds", "eV": {"r²SCAN+rVV10": -1.06, "HSE06-D3(BJ)": -1.13, "optB88-vdW": -1.07, "rev-vdW-DF2": -0.8}, "agreement": "The slab's 4 methods with dispersion agree on the sign, and span 0.33 eV, or 31% of r²SCAN+rVV10's value."}, "held_by": "bonding of its Mo to the face's F and hydrogen bonding of its Cl to an inhibitor's H", "shortest_distances_Å": {"its Cl to an inhibitor's H": 2.47, "its Mo to the face's F": 2.2}, "height_of_its_Mo_above_the_undisturbed_layer's_highest_heavy_atom_Å": 0.5, "bader_charge_of_the_bound_molecule_e": -0.04, "changes_among_the_surface's_own_bonds": "Al84–F100 formed"}, "reactions": [{"sort": "a swap of its Cl for the face's F", "equation": "F* + MoCl₅ → Cl* + MoFCl₄"}, {"sort": "an attack at the N that anchors the whole inhibitor, which it carries off", "equation": "[C₆H₇N]* + MoCl₅ → [C₆H₇N]·MoCl₅", "outcome": "DFT converged a saddle, which in the learned potential leads from the whole precursor to the products. On the way in between the inhibitors, the potential found no hump that lay above both its own top of the reaction and a level 1.1 eV under the gas.", "values": [{"quantity": "energy of the saddle, from the layer and the gas apart", "eV": {"r²SCAN+rVV10": 0.17, "HSE06-D3(BJ)": 0.12, "optB88-vdW": 0.14, "rev-vdW-DF2": 0.32}, "agreement": "The slab's 4 methods with dispersion agree on the sign, and span 0.20 eV, or 118% of r²SCAN+rVV10's value."}, {"quantity": "barrier, from the bound precursor to the saddle", "eV": {"r²SCAN+rVV10": 1.23, "HSE06-D3(BJ)": 1.25, "optB88-vdW": 1.21, "rev-vdW-DF2": 1.12}, "agreement": "The slab's 4 methods with dispersion span 0.13 eV, or 11% of r²SCAN+rVV10's value."}, {"quantity": "reaction energy with all the products on the surface, from the layer and the gas apart", "eV": {"r²SCAN+rVV10": -0.56, "HSE06-D3(BJ)": -0.63, "optB88-vdW": -0.63, "rev-vdW-DF2": -0.4}, "agreement": "The slab's 4 methods with dispersion agree on the sign, and span 0.23 eV, or 41% of r²SCAN+rVV10's value."}, {"quantity": "reaction energy with its last product in the gas, from the layer and the gas apart", "eV": {"r²SCAN+rVV10": 0.95, "HSE06-D3(BJ)": 1.09, "optB88-vdW": 1.08, "rev-vdW-DF2": 0.93}, "agreement": "The slab's 4 methods with dispersion agree on the sign, and span 0.16 eV, or 17% of r²SCAN+rVV10's value."}], "states": [{"state": "the reaction's top", "energy_eV": 0.17, "lengths_Å": {"Mo118–N104": 2.76, "N104–Al89": 2.65}, "height_of_its_Mo_above_the_undisturbed_layer's_highest_heavy_atom_Å": 2.0, "other_changes_among_the_surface's_own_bonds": "Al84–F100 formed", "bonded_neighbours_Å": {"Al89": "O81 1.80, O78 1.88, O90 1.89, O56 1.92, F71 1.81", "N104": "H112 1.01, H111 1.01, C105 1.41", "Mo118": "Cl119 2.20, Cl123 2.27, Cl120 2.29, Cl121 2.30, Cl122 2.32"}, "bader_charges_e": {"Al89": 2.6, "N104": -1.31, "Mo118": 2.06}, "moments_muB": {"cell": 1.0, "Mo118": 0.83}, "gap_eV": {"r²SCAN+rVV10": 0.7, "HSE06-D3(BJ)": 1.54}, "dipole_e_Å": -0.99}, {"state": "the products on the surface", "energy_eV": -0.56, "lengths_Å": {"Mo118–N104": 2.31, "N104–Al89": 4.3}, "height_of_its_Mo_above_the_undisturbed_layer's_highest_heavy_atom_Å": 1.3, "other_changes_among_the_surface's_own_bonds": "Al84–F100 formed", "bonded_neighbours_Å": {"Al89": "F71 1.80, O81 1.83, O90 1.88, O78 1.94, O56 2.15, Cl122 2.37", "N104": "H112 1.02, H111 1.02, C105 1.45, Mo118 2.31", "Mo118": "Cl121 2.24, Cl123 2.25, Cl120 2.26, Cl119 2.26, Cl122 2.56, N104 2.31"}, "bader_charges_e": {"Al89": 2.6, "N104": -1.14, "Mo118": 2.12}, "moments_muB": {"cell": 1.0, "Mo118": 0.82}, "gap_eV": {"r²SCAN+rVV10": 0.59, "HSE06-D3(BJ)": 1.33}, "dipole_e_Å": -0.98}, {"state": "the surface without what leaves", "energy_eV": 0.95, "other_changes_among_the_surface's_own_bonds": "Al84–F100 formed", "bonded_neighbours_Å": {"Al89": "F71 1.78, O81 1.80, O90 1.88, O78 1.88, O56 1.88"}, "bader_charges_e": {"Al89": 2.6}, "gap_eV": {"r²SCAN+rVV10": 4.52, "HSE06-D3(BJ)": 5.57}, "dipole_e_Å": -1.33}]}], "not_searched": ["The clean face's reaction MoCl₅ → MoCl₄* + Cl* wasn't searched here."], "rates": {"celsius": [250, 400, 550], "gas_pressure_Pa": 10, "log10_collisions_with_a_site_per_second": [4.1, 4.1, 4.0], "the_whole_molecule": {"vibrations": "estimated", "entropy_of_adsorption_J_per_mol_K_at_400_C_and_1_bar": -205, "desorption": {"log10_prefactor_per_second_at_400_C": 18.6, "arrhenius_activation_energy_eV_at_400_C": {"r²SCAN+rVV10": 0.97, "optB88-vdW": 0.99, "HSE06-D3(BJ)": 1.05}, "log10_rate_constant_per_second": {"r²SCAN+rVV10": [9.2, 11.3, 12.6], "rev-vdW-DF2": [11.7, "at once", "at once"], "optB88-vdW": [9.1, 11.2, 12.6], "HSE06-D3(BJ)": [8.5, 10.8, 12.2], "spread": [3.2, null, null]}}, "log10_share_of_sites_taken_if_it_did_not_react": {"r²SCAN+rVV10": [-5.1, -7.2, -8.6], "rev-vdW-DF2": [-7.6, -9.2, -10.2], "optB88-vdW": [-4.9, -7.1, -8.5], "HSE06-D3(BJ)": [-4.4, -6.7, -8.1], "spread": [3.2, 2.5, 2.1]}}, "reactions": [{"equation": "F* + MoCl₅ → Cl* + MoFCl₄"}, {"equation": "[C₆H₇N]* + MoCl₅ → [C₆H₇N]·MoCl₅, where the inhibitor's group is in square brackets", "vibrations": "estimated", "over_its_transition_state_from_the_bound_molecule": {"log10_prefactor_per_second_at_400_C": 13.2, "log10_rate_constant_per_second": {"r²SCAN+rVV10": [0.8, 3.6, 5.3], "rev-vdW-DF2": [1.9, 4.4, 6.0], "optB88-vdW": [1.0, 3.7, 5.4], "HSE06-D3(BJ)": [0.6, 3.4, 5.2], "spread": [1.3, 1.0, 0.8]}}, "log10_rate_per_site_per_second_if_it_were_the_only_reaction": {"r²SCAN+rVV10": [-4.4, -3.7, -3.3], "rev-vdW-DF2": [-5.7, -4.8, -4.2], "optB88-vdW": [-5.1, -3.5, -3.1], "HSE06-D3(BJ)": [-5.2, -3.4, -3.0], "spread": [1.3, 1.4, 1.2]}}]}}, "run_times": ["annealing of the layer with the learned potential PET-MAD and D3(BJ) (117 atoms): 239 s on 16 vCPUs (Intel Xeon).", "search for the precursor's poses on the layer with the learned potential PET-MAD and D3(BJ) (123 atoms): 566 s on 16 vCPUs (Intel Xeon).", "search for the precursor's reaction in the layer with the learned potential PET-MAD and D3(BJ), 2 runs (123 atoms): 1,360 to 1,455 s each on 16 vCPUs (Intel Xeon).", "r²SCAN+rVV10 relaxation of a molecule in the DFT code, with the learned potential PET-MAD choosing the steps, 2 runs (6 atoms): 93 to 136 s each on 8 vCPUs (AMD EPYC, Intel Xeon).", "r²SCAN+rVV10 single point of a molecule in the DFT code, with a search for lower electronic states, 2 runs (6 atoms): 81 to 97 s each on 8 vCPUs (AMD EPYC, Intel Xeon).", "r²SCAN+rVV10 relaxation, with the learned potential PET-MAD choosing the steps, 7 runs (103 to 123 atoms): 41 to 435 s each on 16 vCPUs (AMD EPYC, Intel Xeon).", "anneals by molecular dynamics, and relaxations with a learned potential, and not DFT, 3 runs (123 atoms): 36 to 43 s each on one shared H100.", "r²SCAN+rVV10 single point, with a search for lower electronic states, 7 runs (103 to 123 atoms): 49 to 363 s each on 16 vCPUs (AMD EPYC, Intel Xeon).", "r²SCAN+rVV10 held relaxation, with the learned potential PET-MAD choosing the steps, 2 runs (123 atoms): 273 to 533 s each on 16 vCPUs (AMD EPYC, Intel Xeon).", "r²SCAN+rVV10 search for a saddle in the DFT code, with the learned potential PET-MAD choosing the steps (123 atoms): 243 s on 16 vCPUs (AMD EPYC).", "r²SCAN+rVV10 relaxation of a molecule in the DFT code, with the learned potential PET-MAD choosing the steps (20 atoms): 243 s on 16 vCPUs (AMD EPYC).", "r²SCAN+rVV10 single point of a molecule in the DFT code, with a search for lower electronic states (20 atoms): 47 s on 16 vCPUs (AMD EPYC).", "rev-vdW-DF2 single point, with a search for lower electronic states (117 atoms): 135 s on 16 vCPUs (Intel Xeon).", "optB88-vdW single point, with a search for lower electronic states (117 atoms): 65 s on 16 vCPUs (AMD EPYC).", "HSE06-D3(BJ) single point, with a search for lower electronic states (117 atoms): 228 s on 16 vCPUs (Intel Xeon).", "rev-vdW-DF2 single point of a molecule in the DFT code, with a search for lower electronic states, 2 runs (6 atoms): 44 to 120 s each on 8 vCPUs (AMD EPYC, Intel Xeon).", "optB88-vdW single point of a molecule in the DFT code, with a search for lower electronic states, 2 runs (6 atoms): 38 to 99 s each on 8 vCPUs (AMD EPYC, Intel Xeon).", "HSE06-D3(BJ) single point of a molecule in the DFT code, with a search for lower electronic states (6 atoms): 21 s on one H100.", "HSE06-D3(BJ) single point of a molecule in the DFT code, with a search for lower electronic states, 2 runs (6 to 20 atoms): 47 to 112 s each on 16 vCPUs (Intel Xeon).", "rev-vdW-DF2 single point of a molecule in the DFT code, with a search for lower electronic states (20 atoms): 44 s on 16 vCPUs (AMD EPYC).", "optB88-vdW single point of a molecule in the DFT code, with a search for lower electronic states (20 atoms): 40 s on 16 vCPUs (AMD EPYC).", "rev-vdW-DF2 single points on 6 structures in the DFT code, with a search for lower electronic states (123 atoms): 424 s on 16 vCPUs (AMD EPYC).", "optB88-vdW single points on 6 structures in the DFT code, with a search for lower electronic states (123 atoms): 731 s on 16 vCPUs (Intel Xeon).", "HSE06-D3(BJ) single points on 6 structures in the DFT code, with a search for lower electronic states (123 atoms): 2,000 s on 16 vCPUs (AMD EPYC)."]}